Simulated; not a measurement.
{"formula": "Ca4ScIn5", "space_group": "P4/mmm", "property": "orbital make-up of the electronic states", "method": {"name": "r²SCAN, with Löwdin's projections of the states", "program": "our DFT code", "known_error": "In our tests on 61 crystals, our DFT code and VASP agreed within 0.05 eV on a centre and 1 point on a share nine times in ten, but another choice of orbitals often changes a share by 10 to 60% of itself, and typically moves a centre by 0.1 eV, or by 0.3 for an early metal's d and 0.7 for a metal's p."}, "notes": ["Our DFT code projects the states on free atoms' orbitals, made orthogonal by Löwdin's method, and our own script averages over energy, so counts and shares are approximate.", "A shell's centre is the mean energy of the middle 80% of its filled states, over all its element's atoms, and its marks are the means around their 10% and 90% points. Its count includes its share of the bonds, so a formally empty shell has one too.", "Energies are from the Fermi level, and states are counted down to −17 eV. A shell may have gaps between its marks, so its centre is a mean and needn't be a level. Weight in a distant band can pull a mark far out, and the centre too.", "Densities of states are of both spins, and are converged to about 5%, except beside narrow peaks and in dips. Those at the Fermi level are averaged over about 0.1 eV, so beside a steep edge they take in its tail.", "The rest of the states lies in shells that aren't named, such as most elements' outer s, or in no orbital, as between the atoms. Most metals' empty p shells aren't projected on, so their neighbours' counts and shares take in part of that weight.", "The empty d shell of Ca is projected on for the shares, and not for the counts.", "The d shells of Ca and Sc are wide enough to take in part of the neighbours' states, so their weight in the filled states and at the Fermi level can be too high.", "These states are calculated without spin–orbit coupling, which would split In 5p."], "values": {"filled_shells": {"Sc 3d": {"electrons_per_atom": 1.8, "centre_eV": -1.61, "lower_mark_eV": -5.0, "upper_mark_eV": -0.2}, "In 5s": {"electrons_per_atom": 1.5, "centre_eV": -5.42, "lower_mark_eV": -7.0, "upper_mark_eV": -2.4}, "In 5p": {"electrons_per_atom": 2.7, "centre_eV": -1.81, "lower_mark_eV": -4.8, "upper_mark_eV": -0.5}}, "states_at_the_fermi_level_per_eV_per_atom": 0.44, "mean_states_per_eV_per_atom_in_ranges_from_the_fermi_level": {"−1.5 to 0 eV": 0.54, "−0.3 to 0 eV": 0.46, "0 to 0.3 eV": 0.42, "0 to 1.5 eV": 0.66}, "shares_at_the_fermi_level_percent": {"In 5p": 43, "Ca 3d": 27, "Sc 3d": 21, "In 5s": 5, "the rest": 4}, "states_at_the_fermi_level_per_eV_per_atom_of_its_element": {"Ca 3d": 0.3, "Sc 3d": 0.93, "In 5s": 0.044, "In 5p": 0.38}}, "structure": {"cell": {"a": 3.759, "c": 19.101}, "sites": [["Ca", "2g", 0, 0, 0.1908], ["Ca", "2g", 0, 0, 0.3967], ["Sc", "1a", 0, 0, 0], ["In", "1d", 0.5, 0.5, 0.5], ["In", "2h", 0.5, 0.5, 0.0849], ["In", "2h", 0.5, 0.5, 0.2938]], "relaxed_in": "r²SCAN", "starting_structure": "a calculated one from the Alexandria database"}, "ground_state": {"method": "r²SCAN", "program": "our DFT code", "energy_above_hull_meV_per_atom": 20, "magnetic_order": "none"}, "notes_on_the_results": {"notes": ["Within 1.5 eV of the Fermi level the density of states, per eV and atom and averaged over about 0.1 eV, is highest (0.96) at the upper end of that range. Within 1.5 eV of the Fermi level it is lowest (0.42) at +0.15 eV."]}, "run_times": {"this_property": ["Our DFT code, r²SCAN single point with density of states, 2 runs (10 atoms, 300 k-points, 1,296-point k-mesh for the density of states): 22 to 24 s each on 16 vCPUs (AMD EPYC).", "Of these, the runs added for the analysis of the shells (methods run: r²SCAN) used 5.9 vCPU-minutes.", "Of these, the runs added for the analysis of the Fermi level (methods run: r²SCAN) used 6.4 vCPU-minutes.", "A calculation may also rest on runs that weren't added for it."]}}